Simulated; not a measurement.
{"formula": "BaCaPdSi3", "space_group": "Fmmm", "property": "electric field gradients and quadrupole couplings", "method": {"name": "r²SCAN", "program": "our DFT code", "known_error": "In our tests on 74 crystals, 83 quadrupole couplings of various elements lay typically 10% from the measured ones, and within 25% four times in five, though small ones can be far off."}, "notes": ["The gradients are for atoms at rest. Vzz is the tensor's principal value of largest size. A coupling is the size of eQVzz/h, for the isotope's tabulated quadrupole moment Q (Stone, IAEA, INDC(NDS)-0833, 2021). A site's number counts its element's sites in the structure's order.", "The gradient at Pd is what is left of large parts that cancel. In our repeats of gradients over 0.3 × 10²¹ V/m² that passed our other checks, our DFT code's and VASP's sizes differed by over a quarter at 3 of 36 sites of Pd and 12 of 55 of Pt."], "caution": "Some of these results are doubtful; see the notes after them.", "structure": {"cell": {"a": 8.321, "b": 9.244, "c": 14.578}, "sites": [["Ba", "8f", 0.25, 0.25, 0.25], ["Ca", "8h", 0, 0.2468, 0], ["Pd", "8i", 0, 0, 0.1633], ["Si", "8i", 0, 0, 0.339], ["Si", "16n", 0.2488, 0, 0.4208]], "relaxed_in": "r²SCAN", "starting_structure": "a calculated one from the Open Quantum Materials Database"}, "values": {"sites": {"Ba": {"Vzz_1e21_V_per_m2": -7.61, "asymmetry": 0.18, "Vzz_axis": "along b", "isotope": "137Ba", "quadrupole_coupling_size_MHz": 43.4, "highest_NQR_line_MHz": 21.8}, "Ca": {"Vzz_1e21_V_per_m2": -0.95, "asymmetry": 0.6, "isotope": "43Ca", "quadrupole_coupling_size_MHz": 0.941, "highest_NQR_line_MHz": 0.194}, "Pd": {"Vzz_1e21_V_per_m2": 17.0, "asymmetry": 0.05, "isotope": "105Pd", "quadrupole_coupling_size_MHz": 271, "highest_NQR_line_MHz": 81.1}, "Si1": {"Vzz_1e21_V_per_m2": 1.24, "asymmetry": 0.72}, "Si2": {"Vzz_1e21_V_per_m2": -2.8, "asymmetry": 0.75}}}, "ground_state": {"method": "r²SCAN", "program": "our DFT code", "energy_above_hull_meV_per_atom": 50, "magnetic_order": "none"}, "notes_on_the_results": {"notes": ["At Ca, Pd, Si1 and Si2, a coarser mesh of k-points may change the gradient by up to a quarter, or by 0.04 × 10²¹ V/m² where it is small."]}, "run_times": {"this_property": ["Our DFT code, r²SCAN single point with electric field gradients, 2 runs (12 atoms): 6 s (360 k-points) and 8 s (720 k-points) on 16 vCPUs (AMD EPYC)."]}}